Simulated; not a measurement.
{"formula": "ZnSiAs2", "space_group": "I-42d", "property": "point defect", "of": {"defect": "Al on Si's site"}, "method": {"name": "r²SCAN supercell at one k-point, searched from several starting structures in PBEsol, corrected for its size, and set against HSE06's band edges", "program": "VASP 6.6.1, with our DFT code for the band edges and the permittivity, and pydefect 0.10.1 for the correction", "known_error": "Twenty-four acceptors' levels were 0.26 eV from measured ones on average, and mostly too deep; formation energies were 0.5 eV off for Schottky and Frenkel pairs, nearly all in halides, and a like calculation of neutral oxygen vacancies was 0.8 eV off."}, "notes": ["Charges from +1 to −1 were calculated, in a supercell of 48 atoms whose images lie 10.4 Å apart. There, at one mean-value k-point, away from Γ, VASP relaxed six defect structures with PBEsol, and then, with r²SCAN, the best at each charge that the defect held. A relaxation stops, often at its first step in the second functional, once it is predicted to gain under 4 meV more in the first or 8 meV in the second, and that gain is counted. One that runs out of steps may have up to 50 meV left. The size correction (after Kumagai and Oba) uses a static permittivity of 12.6.", "Only the nearest neighbours are listed, so longer bonds may be left out.", "The remaining notes are on the crystal's structure and ground state.", "The gap in r²SCAN is typically 20 to 30% too narrow, by our tests."], "structure": {"cell": {"a": 5.606, "c": 10.926}, "sites": [["Zn", "4a", 0, 0, 0], ["Si", "4b", 0, 0, 0.5], ["As", "8d", 0.2628, 0.25, 0.125]], "relaxed_in": "r²SCAN", "starting_structure": "a calculated one from the Materials Project"}, "values": {"host_band_gap_eV": 1.77, "stable_charges": [0, -1], "transition_levels": [{"charges": "0/-1", "above_valence_band_eV": 0.03, "below_conduction_band_eV": 1.74, "kind": "shallow acceptor"}], "formation_energy_with_fermi_level_at_valence_band_top_eV": {"0": 0.61, "-1": 0.64}, "formation_energy_with_fermi_level_in_mid_gap_eV": -0.24, "growth_for_these_energies": {"favours_the_defect": "most", "chemical_potentials_from_elements_at_0_K_eV": {"Al": -1.02, "Si": -0.45}, "in_equilibrium_with": ["solid Zn₃As₂ from the Materials Project", "solid ZnAs₂ from the Materials Project", "solid AlAs from the Materials Project"]}}, "ground_state": {"method": "r²SCAN", "program": "our DFT code", "energy_above_hull_meV_per_atom": 0, "magnetic_order": "none"}, "notes_on_the_results": {"notes": ["Aligned by the mean electrostatic potential, HSE06's valence-band top lies 0.22 eV below r²SCAN's, and its conduction-band bottom 0.12 eV above r²SCAN's, whose gap is 1.43 eV with the supercell's settings. Unless it is said below, a deep level stays put while those edges move, so its depth changes by that edge's shift.", "The level (0/−1) is shallow: no deeper state of its hole was found by a search that began in PBEsol, and a hydrogen-like model with a calculated band mass of 0.35 free-electron masses binds it by roughly 0.03 eV.", "At a charge of −1, it has 4 As at 2.42 Å, where Si had 4 As at 2.37 Å.", "With the Fermi level less than 1.13 eV below the conduction-band bottom its energy is below zero, so it would form until it had pushed the Fermi level back."]}, "run_times": {"this_property": ["Our DFT code, r²SCAN single point (8 atoms, 75 k-points): 4 s on 4 vCPUs (AMD EPYC).", "Our DFT code, HSE06 single point with band energies (8 atoms, 5×5×5 k-mesh, bands at 3 k-points): 44 s on 16 vCPUs (AMD EPYC).", "Our DFT code, r²SCAN single point with band energies (8 atoms, 5×5×5 k-mesh, bands at 4 k-points): 4 s on 4 vCPUs (AMD EPYC).", "Our DFT code, r²SCAN DFPT Γ-point phonons, permittivity and Born charges with their ground state (8 atoms, 147 k-points, 9×9×9 k-mesh for the density and further k-points of its own for the field's response): 49 s on 16 vCPUs (AMD EPYC).", "pydefect, finite-size charge corrections, 5 runs: 2 s each on 4 vCPUs (AMD EPYC), summing to 10 s.", "Its runs, timed or not, include those on the perfect crystal, and any on an element, but not those behind its hull of competing phases."]}}